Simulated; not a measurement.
{"formula": "NbPd4Ge", "space_group": "C2/c", "property": "Bader charges", "method": {"name": "r²SCAN, with Bader's analysis of the density", "program": "our DFT code", "known_error": "In our tests on over 100 crystals, our DFT code's and VASP's mean charges of an element differed by 0.01 e in the median, and by about 0.3 e at most, in perchlorates, where our DFT code's match a calculation with all the electrons."}, "notes": ["Sites are numbered by element in the order of the structure's list, and are given only where an element's atoms differ by 0.05 e or more.", "A Bader charge is not an oxidation state: in a salt it's usually smaller, and in an alloy it also counts how the atoms share the space.", "Our own script averages the atoms' charges, and gives any maximum of the density on a bond between two like atoms of a non-metal or metalloid to those atoms.", "Electrons between the atoms, as in an electride, count as an atom's unless the density has a maximum there."], "values": {"mean_charges_e": {"Nb": 1.38, "Pd": -0.38, "Ge": 0.16}, "charges_of_unlike_sites_e": {"Pd1": -0.42, "Pd2": -0.34}, "mean_basin_volumes_Å3": {"Nb": 13.6, "Pd": 15.9, "Ge": 13.9}}, "structure": {"cell": {"a": 5.536, "b": 8.556, "c": 7.707, "beta": 92.12}, "sites": [["Nb", "4e", 0, 0.1315, 0.25], ["Pd", "8f", 0.1426, 0.14, 0.5997], ["Pd", "8f", 0.1487, 0.3843, 0.0688], ["Ge", "4e", 0, 0.6137, 0.25]], "relaxed_in": "r²SCAN", "starting_structure": "a calculated one from the Alexandria database"}, "ground_state": {"method": "r²SCAN", "program": "our DFT code", "energy_above_hull_meV_per_atom": 93, "magnetic_order": "none"}, "run_times": {"this_property": ["Our DFT code, r²SCAN single point with Bader charges (12 atoms, 480 k-points): 28 s on 16 vCPUs (Intel Xeon)."]}}